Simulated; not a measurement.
{"formula": "Ca2RuO4", "space_group": "P2_1/c", "property": "dilute substitutional solute", "of": {"solute": "Al"}, "method": {"name": "r²SCAN supercell, relaxed in a fixed cell and corrected for its strain", "program": "dft", "known_error": "In pure non-magnetic metals, plain r²SCAN missed 22 measured heats of solution by 0.13 eV on average and up to 0.5, 32 changes of volume by 0.6 Å³ and up to 3.8, with transition metals' the worst, and 18 bindings with a vacancy by 0.07 eV and up to 0.2, and all three heats at saturation were 0.3 to 0.7 eV too high; no compound was checked; no magnet was checked in this functional."}, "notes": ["An element's sites are numbered in the order in which the structure lists them.", "The remaining notes are on the crystal's structure and ground state.", "Without a U, r²SCAN can turn an insulating oxide or halide with moments into a metal.", "r²SCAN can give a metal moments that are too large, or that the real one lacks, and can choose the wrong order."], "caution": "The crystal's structure or ground state is in some doubt; see the notes after the results.", "structure": {"cell": {"a": 6.587, "b": 5.392, "c": 5.359, "beta": 112.57}, "sites": [["Ca", "4e", 0.3018, 0.0145, 0.6794], ["Ru", "2a", 0, 0, 0], ["O", "4e", 0.04, 0.6962, 0.8229], ["O", "4e", 0.3313, 0.0541, 0.1442]], "relaxed_in": "r²SCAN", "starting_structure": "a calculated one from the Materials Project"}, "values": {"replaces": "Ru", "heat_of_solution_from_its_element_eV": -5.98, "chemical_potential_of_the_replaced_atom_for_that_heat_from_its_element_eV": -0.4, "heat_of_solution_at_saturation_eV": -0.19, "change_of_volume_Å3_per_solute_atom": -7.0}, "ground_state": {"method": "r²SCAN", "program": "dft", "energy_above_hull_meV_per_atom": 24, "magnetic_order": "ferromagnetic"}, "notes_on_the_results": {"notes": ["One atom of Al took the place of one of Ru or Ca or O in a ferromagnetic supercell of 112 atoms that repeats every 8.5 Å, and the atoms were relaxed in the fixed cell. Each of eight unlike sites was calculated.", "Its heat of solution on Ru is −5.98 eV, counted from fcc Al (space group Fm-3m), so dissolving it gives off heat. By these energies the host lies above a mixture of other phases, and so can't grow in equilibrium. The conditions that those would set stand in for its growth, and of them the one that favours the solute most is taken, with a chemical potential, counted from the element at 0 K, of −0.40 eV for Ru, in equilibrium with solid CaO from the Materials Project, solid CaRuO₃ from the Materials Project and solid Ca₄Ru₂O₉ (structure by analogy). The heat would be −5.98 eV on Ru, −3.79 eV on Ca, −3.75 eV on Ca, 1.01 eV on O1, 1.07 eV on O1, 2.11 eV on O2 and 2.83 eV on O2, in the growth that favours each. So those differences needn't be site preferences. The Al prefers the site of Ru to that of Ca by 2.18 eV where the host is grown poorest in Ru or Ca, and the site of Ru to that of Ca by 1.99 eV where it is poorest in O. At saturation the heat on Ru is −0.19 eV, with chemical potentials, counted from the elements at 0 K, of −5.79 eV for Al and −0.40 eV for Ru, in equilibrium with solid CaO from the Materials Project, solid CaRuO₃ from the Materials Project, solid Ca₂Al₂O₅ from the Materials Project and solid Ca₄Ru₂O₉ (structure by analogy). That heat depends on how stable solid Ca₄Ru₂O₉ really is, for which only a predicted structure was used. With little or no cost even then, it may dissolve far beyond the dilute limit, or form a compound that isn't listed. The host lies 24 meV per atom above its competing phases of other formulas, and is taken as level with them for the chemical potentials, which is a convention: setting them by the host and some of those phases could move a heat by many times that much.", "With the Al on Ru, relaxing moves the nearest atoms: 6 O by 0.07 Å inwards. The Al stays on the site, and as nearest neighbours has 6 O at 1.89 to 1.96 Å. By the cell's stress and the host's bulk modulus, each atom of Al would shrink the crystal by 7.0 Å³, or 56% of a mean atom's volume. For the fixed cell's strain, 0.01 eV has been taken off its energy there. The Al has next to no moment. It changes the crystal's net moment by −1.00 μB.", "On Ru the Al would change the volume by −7.0 Å³, and has 6 O at 1.90 to 1.95 Å. On Ca it would change the volume by −6.5 Å³, and has 5 O at 1.81 to 2.80 Å. On Ca it would change the volume by −6.6 Å³, and has 5 O at 1.81 to 2.85 Å.", "With the Al on O1, a check fails. Of the 71 atoms over 5.1 Å away, it moves 1 by more than the 0.5 Å that is allowed. The largest such move is Ca's 0.59 Å, so the supercell may be too small for it, or the crystal unstable. With the Al on O2, a check fails. Of the 72 atoms over 5.0 Å away, it moves 1 by more than the 0.5 Å that is allowed. The largest such move is Ca's 0.60 Å, so the supercell may be too small for it, or the crystal unstable. That bears only on a much dearer site's figure.", "No site between the atoms was calculated. Each cell was relaxed again after the Al had been pushed 0.3 Å off its place, so that no symmetry could hold it. That gained no more than 0.02 eV. A lower form may still have been missed. Zero-point motion and the entropy of vibrations are left out.", "The remaining notes are on the crystal's structure and ground state.", "The crystal's relaxation began in space group Cmce with 14 atoms in the primitive cell, and didn't keep that symmetry.", "The gap depends on the magnetic order: on the k-points of the final runs in r²SCAN, an order with opposed spins at +6.4 meV per Ru has a gap of about 0.6 eV, where the given order has none.", "The ground state leaves out spin–orbit coupling, which is strong on Ru, and can change or remove the moments, and with them the order and any gap."]}, "run_times": {"this_property": ["Choice of a supercell, 2 runs: 1 to 2 s each on 16 vCPUs.", "r²SCAN single point (56 atoms, 210 k-points, spin-polarised): 16 s on one H100 GPU.", "r²SCAN single point, 4 runs (spin-polarised): from 6.7 min (56 atoms, 210 k-points) to 9.7 min (112 atoms, 105 k-points) on 16 vCPUs (AMD EPYC), summing to 31 min.", "r²SCAN single point, 6 runs (112 atoms, 105 k-points, spin-polarised): 8.3 to 11 min each on 32 vCPUs (AMD EPYC), summing to 55 min.", "r²SCAN relaxation in a fixed cell, 24 runs (112 atoms, 12 k-points, spin-polarised): from 2.1 min (5 steps) to 15 min (34 steps) on 16 vCPUs (AMD EPYC), summing to 2.2 h.", "Together these used 73 vCPU-hours and 16 s of an H100.", "Its runs, timed or not, include those on the perfect crystal, but not any shared ones behind its elements' energies and its competing phases."]}}